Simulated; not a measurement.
{"material": "amorphous SiO₂/largely crystalline HfO₂ with an oxide layer of 50% Ga and 50% Nb", "family": "dipole layers between amorphous silica and largely crystalline hafnia", "design": {"dopant": "Ga", "codopant": "Nb", "share": 50}, "added_cations_1e14_per_cm2": {"Ga": 3.63, "Nb": 3.63}, "method": "Learned potentials made this structure. NEP89 quenched the two films, and PET-MAD relaxed them, and then, with every mass set to 25 u, melted the middle of the stack at 5000 K, held it at 3200 K for 4.5 ps, cooled it to 1400 K in 9 ps and then to 100 K, and relaxed it. r²SCAN at 500 eV (PAW, Γ point, dipole correction) then relaxed it for up to 12 steps, towards 0.12 eV/Å. Atoms tagged 0 stayed where the potentials put them, and those tagged 2 moved as one body. The undoped stacks' and crystalline oxides' values were calculated beforehand in the DFT code, with the same PAW files. A threshold shift is the vacuum step of a blank, which is the same stack with a layer of HfO₂, less this stack's.", "check_against_measurements": "This method missed its check: for six elements, differences between mean shifts were 0.32 V off, where 0.25 was allowed and predicting no change gives 0.44. That supports a large change's direction, and not its size. The other quantities are unchecked. No measured shift was compared for Ga. No measured shift was compared for Nb.", "limits": "There is no silicon channel, gate metal or fixed charge, and the layer was put at the interface by hand. The potentials have no explicit long-range electrostatics. PET-MAD's energies favour large dipoles more than r²SCAN's do, so it probably exaggerates differences between layers. The slab's free faces can set its gap. The melt's height is fixed by an assumed volume for each oxide, which the added thickness mostly repeats.", "note": "This is one small glass. Its step scatters from glass to glass by 0.6 to 1.2 V, depending on the layer, so only the mean of many is a prediction. A state's shares are as the DFT code divides it among the atoms, and another division would give other shares.", "zero_of_the_shifts": "The blank only adds HfO₂ to HfO₂, which should shift nothing, yet its vacuum step lies 0.26 ± 0.05 V from that of the stack with no layer, for an unknown cause. So the zero of these shifts is unsure by about that much, and those from the blank were mostly more negative than the measured ones. This layer's mean shift is negative from the blank and positive from the stack with no layer, so the calculation doesn't show which way it moves a threshold.", "threshold_shift_of_all_cells_V": {"mean": -0.053, "standard_error": 0.07, "cells": 127, "mean_from_the_stack_with_no_layer": 0.209}, "r2SCAN": {"vacuum_step_hafnia_less_silica_eV": -1.814, "slab_gap_eV": 3.299, "highest_filled_state_shares": {"Si": 0.02, "O": 0.94, "Hf": 0.01, "Ga": 0.01, "Nb": 0.03}, "lowest_empty_state_shares": {"Si": 0.0, "O": 0.34, "Hf": 0.05, "Ga": 0.0, "Nb": 0.61}, "threshold_shift_V": 0.287, "largest_force_left_eV_per_angstrom": 0.094, "dopants": {"Ga": {"effective_coordination_number": 3.89, "oxygen_bond_angstrom": 1.853, "share_of_its_oxygens_on_Si": 0.43, "share_of_its_oxygens_on_Hf": 0.5}, "Nb": {"effective_coordination_number": 5.35, "oxygen_bond_angstrom": 1.961, "share_of_its_oxygens_on_Si": 0.05, "share_of_its_oxygens_on_Hf": 0.7}}, "Si_O_Si_bridges": 43, "oxygens_on_one_Si": 10, "O_O_bonds": 0}, "structure_from_the_learned_potentials": {"cell_angstrom": [10.5, 10.5, 29.0], "elements": "Si Si O O Si O Si O Si Si O O O O O O Si O O Si O O Si O O O O O Si O O O O Si O O Si Si O O Si O Si Si O O Si Si O O O O O O Si O O O O O O O Si O O Si O Si Si O O Si O O O Hf Hf O Hf Hf O Hf Hf O O O O O O Hf O O O O O O O O O Hf Hf O O O Hf Hf O O O Hf O O O O Hf O Hf O O Hf Hf O Hf Hf Hf Hf O O O O O Hf O Hf O O O O O Hf O O O Hf O O O O O Ga O Nb O O O O Nb O Ga O Ga O Nb O Ga O O Nb", "tags": "101011110001111000100001101100000001100111100011101010011100011000010001112212221112122122111221222121121112122221211122121121211122221121211122111111111111111111111111", "positions_angstrom": [[10.001, 5.038, 10.677], [3.743, 7.962, 6.1], [1.852, 9.355, 17.279], [6.683, 7.696, 7.995], [7.712, 4.228, 12.124], [1.344, 7.957, 9.377], [5.508, 9.719, 12.061], [2.712, 5.62, 9.162], [7.82, 4.75, 7.153], [2.595, 2.684, 7.43], [5.491, 1.182, 6.266], [8.71, 0.713, 11.881], [3.458, 1.242, 14.475], [2.067, 9.505, 14.579], [4.474, 1.652, 10.562], [7.615, 5.301, 8.672], [2.109, 6.927, 8.41], [10.08, 1.79, 8.266], [6.149, 6.665, 10.447], [6.416, 6.373, 8.88], [4.412, 10.348, 8.228], [3.906, 3.559, 7.749], [4.159, 0.345, 6.692], [5.456, 9.786, 10.426], [4.05, 9.59, 12.834], [9.396, 4.462, 6.99], [0.261, 6.011, 15.351], [4.832, 6.215, 12.874], [6.806, 7.455, 6.383], [1.114, 6.364, 7.278], [6.284, 1.548, 8.763], [2.072, 2.208, 8.866], [2.573, 7.153, 5.248], [4.028, 4.717, 8.87], [5.128, 5.672, 8.217], [0.35, 3.883, 9.877], [10.216, 8.007, 9.48], [6.64, 1.864, 7.198], [7.368, 5.939, 6.128], [1.273, 3.226, 13.555], [0.49, 10.042, 14.241], [8.552, 4.299, 10.779], [10.075, 0.083, 11.376], [9.496, 8.738, 6.455], [3.752, 9.564, 5.8], [1.523, 3.654, 6.756], [3.555, 10.162, 14.264], [0.561, 2.318, 9.448], [4.565, 4.187, 10.302], [0.493, 5.216, 5.06], [6.334, 8.343, 12.42], [6.892, 3.44, 6.92], [0.432, 1.245, 10.636], [9.544, 8.254, 8.017], [1.056, 6.641, 5.686], [9.831, 6.499, 9.969], [9.832, 9.246, 10.452], [9.973, 0.395, 18.275], [3.296, 7.754, 7.664], [2.926, 1.389, 6.539], [8.011, 1.134, 6.8], [0.473, 10.127, 12.648], [4.879, 3.006, 11.352], [10.473, 7.84, 5.503], [5.292, 7.533, 5.768], [9.605, 1.288, 6.772], [10.063, 10.273, 6.39], [5.16, 0.582, 9.496], [0.107, 3.94, 6.052], [7.954, 8.522, 5.913], [10.096, 2.412, 5.664], [6.129, 6.769, 12.073], [4.6, 9.72, 15.482], [5.278, 4.695, 17.485], [1.86, 3.891, 22.123], [8.579, 0.39, 23.505], [3.39, 5.378, 17.204], [4.578, 7.396, 21.929], [3.333, 0.392, 23.514], [5.994, 2.142, 22.404], [3.259, 9.467, 19.4], [10.174, 7.312, 19.695], [10.043, 1.78, 16.702], [9.83, 3.894, 21.918], [0.728, 1.903, 20.261], [9.829, 0.393, 21.922], [4.629, 2.146, 23.881], [0.522, 9.233, 20.193], [4.578, 0.396, 21.926], [0.746, 5.642, 22.404], [6.253, 4.15, 14.94], [3.49, 6.915, 18.706], [5.702, 8.957, 20.263], [9.828, 7.394, 21.919], [1.859, 7.394, 22.124], [5.134, 10.217, 17.87], [9.877, 2.145, 23.879], [7.437, 9.143, 23.928], [7.436, 5.638, 23.933], [1.085, 7.84, 15.976], [5.994, 9.142, 22.406], [9.0, 5.861, 18.814], [5.738, 7.728, 17.984], [2.186, 2.143, 23.94], [5.326, 4.018, 19.55], [4.775, 0.435, 19.774], [0.5, 5.596, 20.336], [2.187, 9.143, 23.939], [8.519, 8.599, 19.463], [3.331, 7.393, 23.516], [7.108, 0.392, 22.113], [4.579, 3.9, 21.929], [1.858, 0.393, 22.126], [10.28, 3.615, 15.884], [0.746, 2.142, 22.408], [1.459, 1.799, 17.524], [3.786, 8.644, 17.548], [3.102, 1.496, 19.376], [9.878, 9.139, 23.879], [8.582, 7.389, 23.505], [10.353, 4.388, 13.972], [7.435, 2.14, 23.928], [8.998, 0.389, 19.994], [1.695, 3.14, 18.966], [0.745, 9.142, 22.407], [8.93, 4.023, 19.928], [7.109, 3.892, 22.114], [5.541, 2.109, 16.761], [7.217, 3.906, 18.789], [7.072, 0.272, 19.326], [7.105, 7.39, 22.121], [3.331, 3.892, 23.515], [9.877, 5.64, 23.876], [8.582, 3.89, 23.504], [5.791, 5.789, 20.32], [0.231, 7.179, 17.673], [4.628, 5.643, 23.89], [3.041, 7.166, 16.194], [2.185, 5.643, 23.935], [1.58, 0.104, 18.942], [1.525, 4.755, 17.506], [3.464, 4.404, 15.203], [4.63, 9.145, 23.885], [5.991, 5.64, 22.412], [10.467, 5.306, 12.199], [4.159, 3.376, 12.784], [10.237, 8.778, 14.895], [10.082, 3.535, 18.396], [8.087, 2.3, 16.763], [2.899, 2.901, 14.164], [0.023, 0.864, 15.02], [6.975, 9.056, 18.462], [7.438, 9.784, 16.777], [3.403, 4.204, 19.04], [8.287, 5.086, 16.461], [6.484, 3.156, 11.833], [6.089, 0.511, 16.081], [8.488, 2.19, 20.367], [4.774, 7.315, 19.99], [7.307, 5.726, 12.596], [7.56, 1.519, 12.968], [7.137, 1.019, 14.693], [6.888, 3.775, 16.676], [5.609, 2.204, 20.324], [4.84, 4.804, 13.989], [8.545, 3.393, 13.279], [6.036, 0.634, 12.527], [10.06, 5.247, 17.146]]}, "structure_after_r2SCAN": {"cell_angstrom": [10.5, 10.5, 29.0], "elements": "Si Si O O Si O Si O Si Si O O O O O O Si O O Si O O Si O O O O O Si O O O O Si O O Si Si O O Si O Si Si O O Si Si O O O O O O Si O O O O O O O Si O O Si O Si Si O O Si O O O Hf Hf O Hf Hf O Hf Hf O O O O O O Hf O O O O O O O O O Hf Hf O O O Hf Hf O O O Hf O O O O Hf O Hf O O Hf Hf O Hf Hf Hf Hf O O O O O Hf O Hf O O O O O Hf O O O Hf O O O O O Ga O Nb O O O O Nb O Ga O Ga O Nb O Ga O O Nb", "tags": "101011110001111000100001101100000001100111100011101010011100011000010001112212221112122122111221222121121112122221211122121121211122221121211122111111111111111111111111", "positions_angstrom": [[9.996, 4.959, 10.651], [3.743, 7.962, 6.1], [1.922, 8.886, 17.12], [6.683, 7.696, 7.995], [7.706, 4.069, 12.037], [1.333, 7.935, 9.383], [5.594, 9.589, 11.976], [2.717, 5.625, 9.166], [7.82, 4.75, 7.153], [2.595, 2.684, 7.43], [5.491, 1.182, 6.266], [8.781, 0.563, 11.907], [3.434, 0.925, 14.364], [2.164, 9.108, 14.417], [4.455, 1.535, 10.526], [7.615, 5.301, 8.672], [2.109, 6.927, 8.41], [10.08, 1.79, 8.266], [6.142, 6.588, 10.459], [6.416, 6.373, 8.88], [4.412, 10.348, 8.228], [3.906, 3.559, 7.749], [4.159, 0.345, 6.692], [5.619, 9.717, 10.345], [4.095, 9.403, 12.637], [9.396, 4.462, 6.99], [0.329, 5.574, 15.229], [4.916, 6.04, 12.929], [6.806, 7.455, 6.383], [1.114, 6.364, 7.278], [6.284, 1.548, 8.763], [2.072, 2.208, 8.866], [2.573, 7.153, 5.248], [4.028, 4.717, 8.87], [5.128, 5.672, 8.217], [0.376, 3.834, 9.864], [10.206, 7.945, 9.464], [6.64, 1.864, 7.198], [7.368, 5.939, 6.128], [1.295, 2.914, 13.371], [0.593, 9.635, 14.088], [8.562, 4.184, 10.707], [10.128, -0.032, 11.336], [9.496, 8.738, 6.455], [3.752, 9.564, 5.8], [1.523, 3.654, 6.756], [3.604, 9.86, 14.108], [0.571, 2.271, 9.451], [4.525, 4.125, 10.281], [0.493, 5.216, 5.06], [6.402, 8.217, 12.41], [6.892, 3.44, 6.92], [0.45, 1.166, 10.612], [9.544, 8.254, 8.017], [1.056, 6.641, 5.686], [9.843, 6.435, 9.972], [9.784, 9.173, 10.412], [10.057, -0.111, 18.106], [3.296, 7.754, 7.664], [2.926, 1.389, 6.539], [8.011, 1.134, 6.8], [0.59, 9.907, 12.518], [4.87, 2.906, 11.264], [10.473, 7.84, 5.503], [5.292, 7.533, 5.768], [9.605, 1.288, 6.772], [10.063, 10.273, 6.39], [5.208, 0.523, 9.473], [0.107, 3.94, 6.052], [7.954, 8.522, 5.913], [10.096, 2.412, 5.664], [6.176, 6.633, 12.09], [4.675, 9.37, 15.276], [5.35, 4.218, 17.353], [1.951, 3.313, 21.944], [8.671, -0.188, 23.326], [3.447, 4.896, 17.075], [4.67, 6.818, 21.75], [3.424, -0.186, 23.335], [6.085, 1.563, 22.225], [3.338, 8.972, 19.24], [10.285, 6.771, 19.529], [10.127, 1.331, 16.59], [9.922, 3.316, 21.739], [0.825, 1.333, 20.095], [9.921, -0.185, 21.743], [4.72, 1.567, 23.702], [0.606, 8.698, 20.016], [4.67, -0.182, 21.747], [0.838, 5.064, 22.225], [6.266, 3.725, 14.812], [3.542, 6.436, 18.562], [5.787, 8.384, 20.08], [9.919, 6.815, 21.74], [1.95, 6.816, 21.945], [5.229, 9.673, 17.7], [9.968, 1.566, 23.699], [7.528, 8.565, 23.749], [7.528, 5.06, 23.754], [1.158, 7.397, 15.819], [6.085, 8.564, 22.227], [9.104, 5.318, 18.682], [5.796, 7.19, 17.775], [2.278, 1.564, 23.761], [5.392, 3.45, 19.377], [4.869, -0.101, 19.598], [0.634, 5.039, 20.154], [2.279, 8.565, 23.76], [8.609, 8.027, 19.279], [3.423, 6.814, 23.337], [7.2, -0.186, 21.934], [4.67, 3.321, 21.75], [1.95, -0.186, 21.947], [10.372, 3.163, 15.738], [0.838, 1.564, 22.229], [1.549, 1.334, 17.402], [3.845, 8.148, 17.393], [3.215, 1.002, 19.221], [9.97, 8.56, 23.7], [8.674, 6.81, 23.326], [10.374, 4.044, 13.86], [7.527, 1.562, 23.748], [9.091, -0.194, 19.816], [1.776, 2.66, 18.848], [0.837, 8.563, 22.228], [8.976, 3.453, 19.771], [7.2, 3.314, 21.935], [5.653, 1.62, 16.708], [7.29, 3.387, 18.632], [7.166, -0.299, 19.148], [7.197, 6.812, 21.942], [3.423, 3.314, 23.336], [9.969, 5.061, 23.696], [8.673, 3.311, 23.324], [5.864, 5.218, 20.146], [0.319, 6.685, 17.524], [4.72, 5.065, 23.711], [3.098, 6.703, 16.047], [2.277, 5.065, 23.756], [1.674, -0.374, 18.796], [1.591, 4.261, 17.386], [3.497, 4.043, 15.112], [4.722, 8.566, 23.706], [6.083, 5.062, 22.233], [10.439, 5.134, 12.193], [4.148, 3.193, 12.702], [10.352, 8.328, 14.67], [10.16, 3.006, 18.257], [8.18, 1.864, 16.603], [2.912, 2.584, 14.014], [0.11, 0.407, 14.937], [7.054, 8.491, 18.276], [7.515, 9.233, 16.609], [3.478, 3.716, 18.894], [8.364, 4.621, 16.307], [6.456, 3.069, 11.706], [6.195, 0.033, 15.97], [8.586, 1.612, 20.19], [4.865, 6.75, 19.809], [7.36, 5.569, 12.559], [7.606, 1.335, 12.969], [7.256, 0.586, 14.622], [6.95, 3.313, 16.524], [5.723, 1.641, 20.151], [4.877, 4.53, 13.921], [8.508, 3.157, 13.172], [6.062, 0.518, 12.491], [10.139, 4.753, 17.013]]}, "run_times": ["melt and quench of 2 cells with the learned potential PET-MAD, 64 runs (168 atoms): 3,096 to 5,842 s each on 4 vCPUs (AMD EPYC, Intel Xeon).", "r²SCAN relaxation, 127 runs (168 atoms): 116 to 860 s each on 16 vCPUs (AMD EPYC, Intel Xeon).", "HSE06 single point, 4 runs (168 atoms): 423 to 811 s each on 16 vCPUs (AMD EPYC, Intel Xeon)."]}